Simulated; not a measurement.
{"formula": "BaAg2SnS4", "space_group": "I222", "property": "orbital make-up of the electronic states", "method": {"name": "r²SCAN, with Löwdin's projections of the states", "program": "our DFT code", "known_error": "In our tests on 61 crystals, our DFT code and VASP agreed within 0.05 eV on a centre and 1 point on a share nine times in ten, but another choice of orbitals often changes a share by 10 to 60% of itself, and typically moves a centre by 0.1 eV, or by 0.3 for an early metal's d and 0.7 for a metal's p."}, "notes": ["Our DFT code projects the states on free atoms' orbitals, made orthogonal by Löwdin's method, and our own script averages over energy, so counts and shares are approximate.", "A shell's centre is the mean energy of the middle 80% of its filled states, over all its element's atoms, and its marks are the means around their 10% and 90% points. Its count includes its share of the bonds, so a formally empty shell has one too.", "Energies are from the valence-band top, and states are counted down to −12 eV, or −17 for Ba 5p, Sn 5s, Sn 5p and S 3p. A shell may have gaps between its marks, so its centre is a mean and needn't be a level. Weight in a distant band can pull a mark far out, and the centre too.", "The shares of the highest filled and the lowest empty state are means over any states that are degenerate with them. Those within 0.3 eV can differ, since a flatter band nearby can outweigh that state.", "The empty d shell of Ba is projected on for the shares, and not for the counts.", "The d shell of Ba is wide enough to take in part of the neighbours' states, so its weight in the filled states can be too high.", "These states are calculated without spin–orbit coupling, which would split Ba 5p and Sn 5p.", "The remaining notes are on the crystal's structure and ground state.", "r²SCAN puts Cu's and Ag's filled d levels too high, so such a compound's gap is typically 0.6 to 1.1 eV too narrow, and can close."], "caution": "Some of these results are doubtful; see the notes after them.", "structure": {"cell": {"a": 6.862, "b": 7.232, "c": 8.188}, "sites": [["Ag", "4i", 0, 0, 0.3141], ["Ba", "2b", 0.5, 0, 0], ["Sn", "2d", 0, 0.5, 0], ["S", "8k", 0.2029, 0.3087, 0.1699]], "relaxed_in": "r²SCAN", "starting_structure": "a measured one from the Crystallography Open Database"}, "values": {"filled_shells": {"Ag 4d": {"electrons_per_atom": 9.8, "centre_eV": -4.06, "lower_mark_eV": -5.2, "upper_mark_eV": -2.5}, "Ba 5p": {"electrons_per_atom": 6.0, "centre_eV": -13.51, "lower_mark_eV": -14.2, "upper_mark_eV": -12.9}, "Sn 5s": {"electrons_per_atom": 1.2, "centre_eV": -9.52, "lower_mark_eV": -14.6, "upper_mark_eV": -6.6}, "Sn 5p": {"electrons_per_atom": 2.0, "centre_eV": null, "lower_mark_eV": null, "upper_mark_eV": -3.1}, "S 3p": {"electrons_per_atom": 4.9, "centre_eV": -3.45, "lower_mark_eV": -5.9, "upper_mark_eV": -1.7}}, "shares_within_0.3_eV_of_the_valence_band_top_percent": {"S 3p": 63, "Ag 4d": 29, "Sn 5p": 1, "the rest": 6}, "shares_within_0.3_eV_of_the_conduction_band_bottom_percent": {"S 3p": 26, "Sn 5s": 15, "Ag 4d": 4, "Ba 5d": 3, "the rest": 51}, "shares_of_the_highest_filled_state_percent": {"S 3p": 66, "Ag 4d": 29, "the rest": 5}, "shares_of_the_lowest_empty_state_percent": {"S 3p": 21, "Sn 5s": 13, "Ag 4d": 5, "Ba 5d": 4, "the rest": 57}}, "ground_state": {"method": "r²SCAN", "program": "our DFT code", "energy_above_hull_meV_per_atom": 0, "magnetic_order": "none"}, "notes_on_the_results": {"notes": ["Part of Sn 5p lies far down, among the s bands, which pull its lower mark down to −13.7 eV, and can pull its centre too, which comes out at −6.97 eV, so neither is given as a value.", "The highest energy at which Ba 5p holds most of the states is −13.57 eV, with no empty range between that and the next filled states.", "The rest of the states lies in shells that aren't named, such as most elements' outer s, or in no orbital, as between the atoms. At the conduction-band bottom it is so large that the named shells are a poor description. Most metals' empty p shells aren't projected on, so their neighbours' counts and shares take in part of that weight."]}, "run_times": {"this_property": ["Our DFT code, r²SCAN single point with density of states, 2 runs (8 atoms, 6×6×6 k-mesh, 11×11×11 k-mesh for the density of states): 17 to 18 s each on 16 vCPUs (AMD EPYC).", "Of these, the runs added for the analysis of the shells used 4.5 vCPU-minutes.", "Of these, the runs added for the analysis of the band edges used 4.8 vCPU-minutes."]}}